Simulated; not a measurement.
{"formula": "Y2RuSn2", "space_group": "C2/m", "property": "Mössbauer parameters", "of": {"nucleus": "99Ru"}, "method": {"name": "r²SCAN", "program": "dft", "known_error": "In our tests its isomer shifts missed 11 measured ones by 0.06 mm/s on average, of a range of 1.9."}, "notes": ["The parameters are for atoms at rest. Velocities are for the γ ray of 89.4 keV. The coupling is eQVzz, for the excited level's tabulated quadrupole moment Q of +231 mb (Stone, IAEA, INDC(NDS)-0833, 2021).", "The isomer shift is against Ru metal, from the density at the nucleus by a straight line that is fitted to the measured shifts of 11 sites. Four of those are complex ions, which we calculated in salts of our own choice. We haven't compared this nucleus's calculated couplings with measured ones.", "Spin–orbit coupling is left out, which can move the gradients at and beside Sn. In our tests it moved some heavy elements' by next to nothing, and Bi's in Bi₂Se₃ by over half."], "caution": "The crystal's structure or ground state is in some doubt; see the notes after the results.", "structure": {"cell": {"a": 10.999, "b": 4.438, "c": 10.976, "beta": 115.44}, "sites": [["Y", "4i", 0.0007, 0, 0.1691], ["Y", "4i", 0.1861, 0, 0.6268], ["Ru", "4i", 0.2804, 0, 0.1694], ["Sn", "4i", 0.3424, 0, 0.9475], ["Sn", "4i", 0.4716, 0, 0.6175]], "relaxed_in": "r²SCAN", "starting_structure": "a calculated one from the Alexandria database"}, "values": {"sites": {"Ru": {"isomer_shift_mm_per_s": -0.35, "quadrupole_coupling_mm_per_s": 0.46, "Vzz_1e21_V_per_m2": 5.98, "asymmetry": 0.04, "Vzz_axis": "towards a neighbouring Sn"}}}, "ground_state": {"method": "r²SCAN", "program": "dft", "energy_above_hull_meV_per_atom": 15, "magnetic_order": "none"}, "notes_on_the_results": {"notes": ["By Löwdin's projections, Ru's d orbitals hold 7.60 electrons, and dxy + dx²−y² − (dxz + dyz)/2 − dz² is −0.04, with z along the axis of Vzz. These counts move charge from anions to cations, so they compare only between sites with like neighbours, and to about 0.03 electron. A positive imbalance makes Vzz more positive, but uneven p orbitals, which aren't counted, often outweigh it.", "The remaining notes are on the crystal's structure and ground state.", "Learned potentials relaxed some other structures of this formula and put them higher, and DFT didn't calculate them, so one may still be lower."]}, "run_times": {"this_property": ["r²SCAN single point with electric field gradients, 2 runs (10 atoms): 21 s (960 k-points) and 36 s (1,800 k-points) on 16 vCPUs (AMD EPYC).", "r²SCAN single point (10 atoms, 450 k-points): 17 s on 16 vCPUs (AMD EPYC).", "Together these used 20 vCPU-minutes."]}}